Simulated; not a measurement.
{"formula": "YSi2", "space_group": "P6/mmm", "property": "dilute substitutional solute", "of": {"solute": "Se"}, "method": {"name": "r²SCAN supercell, relaxed in a fixed cell and corrected for its strain", "program": "dft", "known_error": "In pure non-magnetic metals, plain r²SCAN missed 22 measured heats of solution by 0.13 eV on average and up to 0.5, 32 changes of volume by 0.6 Å³ and up to 3.8, with transition metals' the worst, and 18 bindings with a vacancy by 0.07 eV and up to 0.2, and all three heats at saturation were 0.3 to 0.7 eV too high; no compound was checked."}, "notes": ["One atom of Se took the place of one of Si or Y in a supercell of 48 atoms that repeats every 10.7 Å, and the atoms were relaxed in the fixed cell. Each of two unlike sites was calculated.", "No site between the atoms was calculated. Each relaxation kept its starting symmetry, so a lower form with less would have been missed. Zero-point motion and the entropy of vibrations are left out.", "Only the kinds of vacancy beside the solute were calculated, and the host's commonest may be another.", "The remaining notes are on the crystal's structure and ground state.", "A real form can lie above another if it is made at high pressure or temperature. DFT can also misrank two forms, as r²SCAN puts rutile above anatase, and hcp Co above bcc."], "caution": "Some of these results are doubtful; see the notes after them.", "structure": {"cell": {"a": 4.066, "c": 4.002}, "sites": [["Y", "1a", 0, 0, 0], ["Si", "2d", "1/3", "2/3", 0.5]], "relaxed_in": "r²SCAN", "starting_structure": "a calculated one from the Materials Project"}, "values": {"replaces": "Si", "heat_of_solution_from_its_element_eV": 0.02, "chemical_potential_of_the_replaced_atom_for_that_heat_from_its_element_eV": 0.0, "heat_of_solution_at_saturation_eV": 2.43, "change_of_volume_Å3_per_solute_atom": 14.5, "strongest_binding_with_a_neighbouring_vacancy_eV": 1.24, "that_vacancy_is_of": "Si"}, "ground_state": {"method": "r²SCAN", "program": "dft", "energy_above_hull_meV_per_atom": 96, "magnetic_order": "none"}, "notes_on_the_results": {"notes": ["Its heat of solution on Si is 0.02 eV, counted from trigonal Se (space group P3_121). That is for the growth of the host that favours the solute most, with a chemical potential, counted from the element at 0 K, of 0.00 eV for Si, in equilibrium with solid Y₃Si₅ from our own calculations. It would be 2.45 eV on Y, in the growth that favours each. At saturation the heat on Si is 2.43 eV, with chemical potentials, counted from the elements at 0 K, of −2.41 eV for Se and 0.00 eV for Si, in equilibrium with elemental Si and solid Y₅SiSe₅ from Alexandria. That heat depends on how stable solid Y₅SiSe₅ really is, for which only a predicted structure was used. The higher that is, the less dissolves. The host lies 96 meV per atom above its competing phases, which set the chemical potentials. Its own atoms' are on average that much higher, and one element's may be several times that, which would shift the heats.", "Relaxing moves the nearest atoms: 3 Si by 0.04 to 0.29 Å outwards. By the cell's stress and the host's bulk modulus, each atom of Se would swell the crystal by 14.5 Å³, or 76% of a mean atom's volume. For the fixed cell's strain, 0.04 eV has been taken off its energy there. For so large a misfit, larger cells changed the heats by up to 0.2 eV in our tests. No moment was put on the solute.", "Its binding energy with a vacancy of Si at 2.35 Å is 1.24 eV, so they attract. There the Se, which is on Si, moves 1.17 Å towards the empty site, which is 50% of the way. That is counted from the solute and the vacancy in cells of their own, with every cell corrected for its strain.", "The remaining notes are on the crystal's structure and ground state.", "Another structure of this formula, one from the Materials Project in space group I4_1/amd, lies 17 meV per atom below the crystal."]}, "run_times": {"this_property": ["Choice of a supercell: 3 s on 16 vCPUs (AMD EPYC).", "r²SCAN single point, 3 runs (3 atoms, 3,072 k-points): 8 to 15 s each on 4 vCPUs (AMD EPYC), summing to 38 s.", "r²SCAN single point, 4 runs (192 k-points): from 61 s (48 atoms) to 2.2 min (47 atoms) on 16 vCPUs (AMD EPYC), summing to 6.6 min.", "r²SCAN relaxation in a fixed cell, 8 runs (16 k-points): from 16 s (48 atoms, 5 steps) to 50 s (48 atoms, 8 steps) on 16 vCPUs (AMD EPYC), summing to 4.3 min.", "Together these used 3.0 vCPU-hours.", "Its runs, timed or not, include those on the perfect crystal, but not any shared ones behind its elements' energies and its competing phases."]}}